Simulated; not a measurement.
{"formula": "WGe2", "space_group": "Pnma", "property": "electric field gradients and quadrupole couplings", "method": {"name": "r²SCAN", "program": "dft", "known_error": "In our tests on 74 crystals, 83 quadrupole couplings of various elements lay typically 10% from the measured ones, and within 25% four times in five, though small ones can be far off."}, "notes": ["The gradients are for atoms at rest. Vzz is the tensor's principal value of largest size. A coupling is the size of eQVzz/h, for the isotope's tabulated quadrupole moment Q (Stone, IAEA, INDC(NDS)-0833, 2021). A site's number counts its element's sites in the structure's order.", "Spin–orbit coupling is left out, which can move the gradients at and beside W. In our tests it moved some heavy elements' by next to nothing, and Bi's in Bi₂Se₃ by over half.", "We haven't compared a gradient at W with measurement, so the known error doesn't cover it."], "caution": "Some of these results are doubtful; see the notes after them.", "values": {"sites": {"W": {"Vzz_1e21_V_per_m2": -19.3, "asymmetry": 0.09}, "Ge1": {"Vzz_1e21_V_per_m2": 1.77, "asymmetry": 0.05, "Vzz_axis": "at 55° to its shortest bond (to W)", "isotope": "73Ge", "quadrupole_coupling_size_MHz": 8.39, "highest_NQR_line_MHz": 1.4}, "Ge2": {"Vzz_1e21_V_per_m2": -12.2, "asymmetry": 0.12, "Vzz_axis": "at 84° to its shortest bond (to Ge)", "isotope": "73Ge", "quadrupole_coupling_size_MHz": 57.6, "highest_NQR_line_MHz": 9.59}}}, "structure": {"cell": {"a": 6.377, "b": 3.466, "c": 8.538}, "sites": [["W", "4c", 0.2486, 0.25, 0.1706], ["Ge", "4c", 0.0645, 0.25, 0.8685], ["Ge", "4c", 0.1337, 0.25, 0.4598]], "relaxed_in": "r²SCAN", "starting_structure": "a calculated one from the Materials Project"}, "ground_state": {"method": "r²SCAN", "program": "dft", "energy_above_hull_meV_per_atom": 69, "magnetic_order": "none"}, "notes_on_the_results": {"notes": ["By Löwdin's projections, Ge1's p orbital along the axis of Vzz holds 0.92 electrons, and the two across it 0.93 each on average; Ge2's p orbital along the axis of Vzz holds 1.07 electrons, and the two across it 0.84 each on average. These counts move charge from anions to cations, so they compare only between sites with like neighbours, and to about 0.03 electron. They can explain a change of tens of percent in a gradient, but no smaller one.", "At W, a coarser mesh of k-points may change the gradient by up to a quarter, or by 0.04 × 10²¹ V/m² where it is small.", "The remaining notes are on the crystal's structure and ground state.", "Learned potentials relaxed some other structures of this formula and put them higher, and DFT didn't calculate them, so one may still be lower."]}, "run_times": {"this_property": ["r²SCAN single point with electric field gradients, 2 runs (12 atoms): 9 s (490 k-points) and 13 s (1,040 k-points) on 16 vCPUs.", "r²SCAN single point (12 atoms, 490 k-points): 12 s on 16 vCPUs (AMD EPYC).", "Together these used 9.1 vCPU-minutes."]}}